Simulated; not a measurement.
{"formula": "YRhBi", "space_group": "Pnma", "property": "relaxed structure and formation energy", "method": {"name": "r²SCAN", "program": "dft", "known_error": "On compounds other than oxides and halides in our tests, it missed measured formation enthalpies by 0.06 eV per atom and volumes by 1.6% on average. Its competing phases and elements may have used any of our builds. Put on one zero, their energies agreed within 0.13 meV per atom in nine of ten, but about one magnetic run in fifty ended in another state."}, "notes": ["A learned potential took the relaxation's first steps, and DFT finished it. No distortion of lower symmetry was looked for, except any that an order of spins or orbitals brings, so the crystal may be unstable against one.", "The values with spin–orbit coupling rest on a further run, with no atom moved. All the others leave it out. In our tests on four compounds of Pb, formation energies lay 0.12 eV per atom below measured enthalpies on average without the coupling, and 0.03 below with it.", "The hull is built from a list of measured and predicted phases of these elements, in the same method. Most of those were relaxed by a learned potential and then loosely by DFT, which in a few left the potential's cell as it was.", "In our tests the cohesive energies of 22 transition metals missed by 0.4 eV per atom on average, and a compound carries its elements' errors in proportion.", "Without spin–orbit coupling, which lowers free atoms of Tl, Pb, Bi and Po, the cohesive energy is too high.", "The states at the Fermi level are averaged over about 0.1 eV.", "The formation energy is relative to hcp Y (ferromagnetic in r²SCAN, unlike the real metal; the moments lower that metal by about 40 meV per Y atom), fcc Rh and rhombohedral Bi."], "structure": {"cell": {"a": 7.249, "b": 4.682, "c": 7.933}, "sites": [["Y", "4c", 0.011, 0.25, 0.1997], ["Rh", "4c", 0.2944, 0.25, 0.9224], ["Bi", "4c", 0.1891, 0.25, 0.5925]], "relaxed_in": "r²SCAN", "before_relaxation": {"source": "a calculated one from the Alexandria database", "space_group": "Pnma", "cell": {"a": 7.262, "b": 4.704, "c": 8.028}, "sites": [["Y", "4c", 0.01, 0.25, 0.1972], ["Rh", "4c", 0.2899, 0.25, 0.921], ["Bi", "4c", 0.1864, 0.25, 0.5916]]}}, "values": {"formation_energy_eV_per_atom": -0.814, "energy_above_hull_meV_per_atom": 39, "cohesive_energy_eV_per_atom": 4.76, "band_gap_eV": 0.0, "states_at_fermi_level_per_eV_per_atom": 0.49, "unenhanced_sommerfeld_coefficient_mJ_per_K2_per_mol_of_atoms": 1.15, "density_g_per_cm3": 9.89, "volume_Å3_per_atom": 22.43, "magnetic_order": "none", "formation_energy_with_spin_orbit_eV_per_atom": -0.773, "band_gap_with_spin_orbit_eV": 0.0, "states_at_fermi_level_with_spin_orbit_per_eV_per_atom": 0.48, "dimensions_of_bonding": 3, "is_polar": false, "nearest_neighbours_Å": {"Rh–Bi": 2.7, "Y–Rh": 3.01}, "neighbours": {"Y": "6 Rh at 3.01 to 3.38 Å, 6 Bi at 3.21 to 3.37 Å and 2 Y at 3.71 Å", "Rh": "4 Bi (2 at 2.70, 1 at 2.73 and 1 at 2.86 Å) and 6 Y at 3.01 to 3.38 Å", "Bi": "4 Rh (2 at 2.70, 1 at 2.73 and 1 at 2.86 Å) and 6 Y at 3.21 to 3.37 Å"}, "shortest_distances_of_other_pairs_Å": {"Bi–Bi": 3.89, "Rh–Rh": 3.98}, "lowest_mixture_of_other_formulas": [{"formula": "YBi", "space_group": "Fm-3m", "share_of_atoms": 0.4, "formation_energy_eV_per_atom": -1.128, "structure_is_from": "the Materials Project"}, {"formula": "YRh2", "space_group": "Fd-3m", "share_of_atoms": 0.4, "formation_energy_eV_per_atom": -0.774, "structure_is_from": "the Materials Project"}, {"formula": "RhBi2", "space_group": "P2_1/c", "share_of_atoms": 0.2, "formation_energy_eV_per_atom": -0.22, "structure_is_from": "the Materials Project"}], "energy_above_that_mixture_meV_per_atom": -9}, "notes_on_the_results": {"notes": ["The crystal lies 39 meV per atom above another structure of this formula, one from our own calculations in space group F-43m. That structure has a formation energy of −0.853 eV per atom and 24.0 Å³ per atom, and is listed with 24 atoms in its primitive cell. On its own mesh of k-points, that structure's gap is zero in r²SCAN.", "No lower state came from starting with parallel or opposed spins."]}, "run_times": {"relaxation_and_ground_state": ["The learned potential PET-MAD, first guess at the structure, which DFT may not use (12 atoms): 14 s on 4 vCPUs (Intel Xeon).", "r²SCAN single point, 8 runs (12 atoms): from 12 s (54 k-points, spin-polarised) to 32 s (128 k-points, spin-polarised, light settings) on 4 vCPUs (AMD EPYC), summing to 2.9 min.", "r²SCAN single point, 3 runs (spin-polarised, light settings): from 10 s (12 atoms, 128 k-points) to 50 s (24 atoms, 64 k-points) on 16 vCPUs, summing to 81 s.", "r²SCAN relaxation, 2 runs (12 atoms): 8 s (144 k-points, 7 steps) and 11 s (320 k-points, 5 steps) on 16 vCPUs (AMD EPYC).", "r²SCAN single point with band energies (12 atoms, 168 k-points, bands at 174 k-points): 7 s on 16 vCPUs (AMD EPYC).", "r²SCAN single point with density of states (12 atoms, 64 k-points, 512-point k-mesh for the density of states): 7 s on 16 vCPUs (AMD EPYC).", "r²SCAN+SOC single point with density of states (12 atoms, 64 k-points, 512-point k-mesh for the density of states): 54 s on 16 vCPUs (Intel Xeon).", "Together these used 57 vCPU-minutes."]}}